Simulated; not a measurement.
{"material": "amorphous SiO₂/largely crystalline HfO₂ with an oxide layer of 75% Li and 25% Mo", "family": "dipole layers between amorphous silica and largely crystalline hafnia", "design": {"dopant": "Mo", "codopant": "Li", "share": 75}, "added_cations_1e14_per_cm2": {"Li": 5.44, "Mo": 1.81}, "method": "Learned potentials made this structure. NEP89 quenched the two films, and PET-MAD relaxed them, and then, with every mass set to 25 u, melted the middle of the stack at 5000 K, held it at 3200 K for 4.5 ps, cooled it to 1400 K in 9 ps and then to 100 K, and relaxed it. r²SCAN at 500 eV (PAW, Γ point, dipole correction) then relaxed it for up to 12 steps, towards 0.12 eV/Å. Atoms tagged 0 stayed where the potentials put them, and those tagged 2 moved as one body. The undoped stacks' and crystalline oxides' values were calculated beforehand in the DFT code, with the same PAW files. A threshold shift is the vacuum step of a blank, which is the same stack with a layer of HfO₂, less this stack's.", "check_against_measurements": "This method missed its check: for six elements, differences between mean shifts were 0.32 V off, where 0.25 was allowed and predicting no change gives 0.44. That supports a large change's direction, and not its size. The other quantities are unchecked. No measured shift was compared for Li. No measured shift was compared for Mo.", "limits": "There is no silicon channel, gate metal or fixed charge, and the layer was put at the interface by hand. The potentials have no explicit long-range electrostatics. PET-MAD's energies favour large dipoles more than r²SCAN's do, so it probably exaggerates differences between layers. The slab's free faces can set its gap. The melt's height is fixed by an assumed volume for each oxide, which the added thickness mostly repeats.", "note": "This is one small glass. Its step scatters from glass to glass by 0.6 to 1.2 V, depending on the layer, so only the mean of many is a prediction. A state's shares are as the DFT code divides it among the atoms, and another division would give other shares.", "zero_of_the_shifts": "The blank only adds HfO₂ to HfO₂, which should shift nothing, yet its vacuum step lies 0.26 ± 0.05 V from that of the stack with no layer, for an unknown cause. So the zero of these shifts is unsure by about that much, and those from the blank were mostly more negative than the measured ones.", "threshold_shift_of_all_cells_V": {"mean": -0.818, "standard_error": 0.082, "cells": 128, "mean_from_the_stack_with_no_layer": -0.553}, "r2SCAN": {"vacuum_step_hafnia_less_silica_eV": -1.046, "slab_gap_eV": 2.242, "highest_filled_state_shares": {"O": 0.93, "Si": 0.05, "Hf": 0.0, "Li": 0.02, "Mo": 0.0}, "lowest_empty_state_shares": {"O": 0.39, "Si": 0.01, "Hf": 0.02, "Li": 0.01, "Mo": 0.58}, "threshold_shift_V": -0.815, "largest_force_left_eV_per_angstrom": 0.117, "dopants": {"Li": {"effective_coordination_number": 3.01, "oxygen_bond_angstrom": 1.935, "share_of_its_oxygens_on_Si": 0.39, "share_of_its_oxygens_on_Hf": 0.5}, "Mo": {"effective_coordination_number": 3.87, "oxygen_bond_angstrom": 1.777, "share_of_its_oxygens_on_Si": 0.12, "share_of_its_oxygens_on_Hf": 0.5}}, "Si_O_Si_bridges": 46, "oxygens_on_one_Si": 4, "O_O_bonds": 0}, "structure_from_the_learned_potentials": {"cell_angstrom": [10.5, 10.5, 28.0], "elements": "O O O O Si O Si O O O O O Si O O Si Si Si O Si Si O O O Si O Si O O Si O O O Si O O O O O Si Si O O Si O O O O O Si Si O O O O O O Si Si O Si O O O Si Si O O Si O O Si O Hf Hf O O O O O O O O O O O O Hf O O Hf Hf O O O Hf Hf O O Hf O Hf Hf O Hf Hf Hf Hf O O Hf O Hf O O O O O O O O O O Hf O O O O Hf Hf Hf Hf O O O O Hf O Hf O O Hf O O Li Li O Mo O Mo O O Li O O O O Li O Li Li", "tags": "01001111001000010100011011110001001000001110110010001011111100011010110121211222221112211222122211121112112111222212111121112122211212222221211111111111111111111", "positions_angstrom": [[7.958, 3.794, 7.55], [6.201, 8.662, 10.003], [5.118, 6.359, 5.25], [9.864, 5.05, 5.999], [2.961, 9.532, 9.526], [1.029, 2.711, 9.75], [2.851, 4.396, 10.878], [2.248, 7.093, 12.634], [9.252, 0.925, 7.702], [0.346, 1.408, 5.568], [2.956, 2.834, 11.481], [6.62, 9.999, 7.564], [1.799, 3.466, 8.512], [5.679, 4.941, 7.339], [5.818, 0.955, 5.391], [8.482, 6.67, 11.917], [1.825, 1.175, 6.246], [3.578, 7.189, 11.673], [1.164, 7.209, 6.457], [4.845, 2.131, 5.942], [5.746, 4.946, 5.706], [6.499, 3.41, 9.62], [6.169, 10.068, 12.381], [1.703, 10.051, 6.252], [1.795, 1.821, 10.887], [3.862, 5.644, 11.174], [6.275, 8.638, 11.644], [6.47, 2.043, 11.846], [5.318, 7.782, 7.58], [0.31, 5.913, 7.031], [3.46, 8.271, 5.905], [2.831, 9.624, 14.13], [8.858, 8.914, 8.73], [5.643, 9.071, 8.513], [3.258, 8.359, 10.598], [2.117, 8.838, 8.33], [7.311, 4.863, 5.241], [4.976, 3.59, 5.19], [1.847, 2.175, 7.534], [2.095, 8.552, 6.732], [9.563, 7.504, 9.366], [0.753, 7.866, 15.316], [7.453, 0.835, 9.628], [9.296, 1.217, 6.072], [7.724, 8.098, 12.168], [3.084, 4.103, 9.28], [4.357, 10.012, 8.831], [9.771, 6.56, 8.056], [8.525, 6.554, 10.309], [6.4, 3.652, 8.023], [5.002, 7.804, 5.98], [8.697, 2.614, 5.496], [0.304, 7.849, 10.246], [8.28, 0.032, 5.522], [9.801, 0.234, 10.302], [8.815, 2.628, 10.886], [1.403, 4.953, 11.417], [8.783, 0.032, 8.995], [6.964, 0.887, 12.913], [9.935, 6.445, 12.636], [6.719, 10.214, 5.927], [3.318, 1.574, 5.668], [5.481, 2.404, 7.452], [0.624, 1.586, 12.01], [9.596, 1.335, 11.513], [8.514, 4.124, 6.054], [2.29, 0.335, 10.312], [6.064, 8.851, 5.302], [7.274, 2.257, 10.446], [5.065, 7.672, 12.239], [1.253, 4.799, 7.763], [1.036, 5.919, 12.69], [6.369, 2.396, 20.986], [8.826, 9.394, 18.694], [7.834, 2.393, 22.379], [10.27, 4.162, 19.123], [10.182, 2.471, 17.123], [1.116, 5.896, 20.99], [1.116, 9.4, 20.986], [1.119, 2.399, 20.996], [9.092, 9.409, 20.789], [3.88, 7.65, 22.745], [7.477, 2.326, 17.058], [2.48, 4.158, 18.931], [7.425, 9.418, 17.123], [6.686, 4.141, 22.808], [3.843, 9.41, 20.79], [0.972, 0.695, 17.403], [4.987, 2.362, 17.046], [3.878, 4.148, 22.756], [5.256, 7.644, 21.28], [7.839, 5.893, 22.378], [7.472, 5.898, 17.181], [1.441, 7.648, 22.798], [9.094, 2.397, 20.797], [5.25, 0.646, 21.278], [6.31, 4.17, 17.465], [6.699, 1.262, 14.445], [2.488, 0.65, 18.84], [0.0, 0.649, 21.281], [5.009, 0.655, 19.096], [6.309, 7.626, 17.437], [3.588, 9.402, 18.644], [6.692, 7.644, 22.804], [3.611, 5.896, 18.63], [6.287, 0.626, 17.516], [7.839, 9.398, 22.375], [3.606, 2.402, 18.607], [10.249, 0.732, 19.106], [2.225, 5.836, 17.008], [2.588, 5.896, 22.375], [6.366, 9.395, 20.99], [2.587, 2.397, 22.384], [9.126, 4.148, 22.752], [2.485, 7.648, 18.831], [1.435, 0.646, 22.808], [2.261, 9.416, 16.99], [5.009, 4.108, 19.078], [2.182, 2.455, 17.088], [7.742, 4.116, 18.906], [9.126, 0.645, 22.754], [7.724, 7.649, 18.916], [1.147, 5.252, 14.136], [8.88, 5.898, 18.663], [6.683, 0.646, 22.804], [10.25, 7.567, 19.112], [3.877, 0.649, 22.752], [1.438, 4.15, 22.81], [0.004, 7.649, 21.277], [8.868, 2.387, 18.668], [0.986, 7.669, 17.424], [0.002, 4.145, 21.284], [7.706, 0.654, 18.955], [9.093, 5.899, 20.793], [9.131, 7.65, 22.746], [3.846, 5.894, 20.792], [2.588, 9.401, 22.374], [3.844, 2.401, 20.798], [5.251, 4.142, 21.284], [4.46, 5.555, 13.939], [6.367, 5.892, 20.993], [1.025, 4.141, 17.517], [5.016, 7.674, 19.074], [7.39, 5.68, 12.772], [5.5, 2.516, 15.065], [2.69, 5.735, 15.03], [6.364, 7.205, 15.15], [1.126, 9.456, 14.445], [4.943, 9.435, 17.091], [6.15, 5.753, 14.198], [4.986, 5.88, 17.17], [10.261, 9.394, 17.342], [8.325, 1.808, 15.37], [8.616, 0.783, 12.702], [6.461, 4.308, 15.221], [10.222, 5.86, 17.085], [0.295, 9.412, 12.951], [3.746, 9.461, 15.695], [0.591, 0.435, 15.326], [0.491, 9.352, 11.101], [10.318, 6.167, 15.065]]}, "structure_after_r2SCAN": {"cell_angstrom": [10.5, 10.5, 28.0], "elements": "O O O O Si O Si O O O O O Si O O Si Si Si O Si Si O O O Si O Si O O Si O O O Si O O O O O Si Si O O Si O O O O O Si Si O O O O O O Si Si O Si O O O Si Si O O Si O O Si O Hf Hf O O O O O O O O O O O O Hf O O Hf Hf O O O Hf Hf O O Hf O Hf Hf O Hf Hf Hf Hf O O Hf O Hf O O O O O O O O O O Hf O O O O Hf Hf Hf Hf O O O O Hf O Hf O O Hf O O Li Li O Mo O Mo O O Li O O O O Li O Li Li", "tags": "01001111001000010100011011110001001000001110110010001011111100011010110121211222221112211222122211121112112111222212111121112122211212222221211111111111111111111", "positions_angstrom": [[7.958, 3.794, 7.55], [6.285, 8.686, 9.956], [5.118, 6.359, 5.25], [9.864, 5.05, 5.999], [2.982, 9.503, 9.521], [1.058, 2.705, 9.748], [2.986, 4.359, 10.779], [2.451, 6.972, 12.541], [9.252, 0.925, 7.702], [0.346, 1.408, 5.568], [3.053, 2.806, 11.408], [6.62, 9.999, 7.564], [1.799, 3.466, 8.512], [5.679, 4.941, 7.339], [5.818, 0.955, 5.391], [8.615, 6.685, 11.857], [1.825, 1.175, 6.246], [3.754, 7.124, 11.558], [1.164, 7.209, 6.457], [4.845, 2.131, 5.942], [5.746, 4.946, 5.706], [6.499, 3.389, 9.627], [6.301, 10.026, 12.364], [1.703, 10.051, 6.252], [1.856, 1.813, 10.863], [4.03, 5.578, 11.05], [6.425, 8.618, 11.582], [6.552, 2.012, 11.907], [5.318, 7.782, 7.58], [0.31, 5.913, 7.031], [3.46, 8.271, 5.905], [3.426, 9.534, 13.486], [8.858, 8.914, 8.73], [5.643, 9.071, 8.513], [3.342, 8.285, 10.511], [2.117, 8.838, 8.33], [7.311, 4.863, 5.241], [4.976, 3.59, 5.19], [1.847, 2.175, 7.534], [2.095, 8.552, 6.732], [9.578, 7.508, 9.347], [1.438, 7.853, 14.855], [7.463, 0.836, 9.645], [9.296, 1.217, 6.072], [7.918, 8.156, 12.048], [3.157, 4.04, 9.186], [4.357, 10.012, 8.831], [9.771, 6.56, 8.056], [8.581, 6.515, 10.258], [6.4, 3.652, 8.023], [5.002, 7.804, 5.98], [8.697, 2.614, 5.496], [0.334, 7.845, 10.205], [8.28, 0.032, 5.522], [9.818, 0.264, 10.274], [8.837, 2.646, 10.872], [1.525, 4.942, 11.243], [8.775, 0.032, 8.988], [7.089, 0.823, 12.92], [10.093, 6.439, 12.551], [6.719, 10.214, 5.927], [3.318, 1.574, 5.668], [5.481, 2.404, 7.452], [0.675, 1.645, 11.979], [9.662, 1.374, 11.476], [8.514, 4.124, 6.054], [2.296, 0.299, 10.309], [6.064, 8.851, 5.302], [7.29, 2.257, 10.464], [5.224, 7.628, 12.103], [1.253, 4.799, 7.763], [1.172, 5.857, 12.548], [7.128, 2.524, 20.37], [9.566, 9.548, 18.073], [8.593, 2.522, 21.763], [11.033, 4.261, 18.508], [10.934, 2.582, 16.511], [1.875, 6.025, 20.374], [1.875, 9.529, 20.37], [1.878, 2.528, 20.38], [9.851, 9.538, 20.173], [4.639, 7.778, 22.129], [8.242, 2.502, 16.449], [3.215, 4.308, 18.298], [8.186, 9.535, 16.481], [7.445, 4.27, 22.192], [4.602, 9.539, 20.174], [1.73, 0.846, 16.817], [5.704, 2.527, 16.569], [4.637, 4.276, 22.14], [6.015, 7.773, 20.664], [8.598, 6.021, 21.762], [8.205, 6.019, 16.51], [2.2, 7.777, 22.182], [9.853, 2.525, 20.181], [6.009, 0.775, 20.662], [7.06, 4.246, 16.911], [6.848, 1.11, 14.479], [3.226, 0.764, 18.244], [0.759, 0.778, 20.665], [5.76, 0.754, 18.468], [7.06, 7.808, 16.813], [4.35, 9.539, 18.031], [7.45, 7.772, 22.188], [4.367, 6.02, 17.997], [7.008, 0.76, 16.794], [8.598, 9.526, 21.759], [4.324, 2.531, 18.046], [10.991, 0.858, 18.506], [2.953, 6.018, 16.44], [3.347, 6.025, 21.759], [7.125, 9.524, 20.374], [3.346, 2.526, 21.768], [9.885, 4.276, 22.136], [3.256, 7.779, 18.288], [2.193, 0.774, 22.192], [3.015, 9.506, 16.372], [5.744, 4.297, 18.496], [2.939, 2.583, 16.493], [8.5, 4.252, 18.334], [9.884, 0.774, 22.138], [8.479, 7.787, 18.29], [1.316, 5.152, 13.971], [9.585, 6.032, 18.081], [7.442, 0.775, 22.188], [10.982, 7.735, 18.544], [4.635, 0.778, 22.136], [2.197, 4.278, 22.194], [0.762, 7.777, 20.661], [9.622, 2.515, 18.057], [1.737, 7.792, 16.923], [0.761, 4.274, 20.668], [8.447, 0.793, 18.267], [9.852, 6.027, 20.177], [9.889, 7.778, 22.13], [4.605, 6.022, 20.176], [3.346, 9.529, 21.758], [4.602, 2.53, 20.182], [6.01, 4.271, 20.668], [4.704, 5.62, 13.804], [7.126, 6.02, 20.377], [1.757, 4.278, 16.872], [5.773, 7.749, 18.429], [7.514, 5.74, 12.669], [5.74, 2.667, 14.692], [2.856, 6.172, 14.489], [6.712, 7.526, 14.689], [1.778, 9.49, 14.046], [5.685, 9.55, 16.487], [6.358, 5.854, 14.167], [5.712, 5.933, 16.425], [11.007, 9.54, 16.72], [9.001, 2.021, 14.776], [8.75, 0.841, 12.739], [6.892, 4.235, 14.783], [10.95, 6.013, 16.601], [0.728, 9.465, 12.699], [4.567, 9.485, 14.99], [1.452, 0.606, 14.767], [0.517, 9.412, 10.91], [10.547, 6.304, 14.793]]}, "run_times": ["melt and quench of 2 cells with the learned potential PET-MAD, 64 runs (161 atoms): 2,026 to 5,312 s each on 4 vCPUs (AMD EPYC, Intel Xeon).", "r²SCAN relaxation, 128 runs (161 atoms): 101 to 1,311 s each on 16 vCPUs (AMD EPYC, Intel Xeon).", "HSE06 single point, 4 runs (161 atoms): 416 to 1,036 s each on 16 vCPUs (AMD EPYC, Intel Xeon)."]}